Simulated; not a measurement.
{"subject": "A step of wet etching: the Si–N bond of Si(OH)₃–NHSi(CH₃)₃, attacked in water by H₃PO₄, with 3 further water molecules", "context": "The cluster is a free molecule that stands for one site of SiCN, with no lattice to hold it. The etchant is met in hot phosphoric acid. Clusters and etchants are crossed systematically, so this needn't be a workable etch, and one step's rate isn't a film's etch rate.", "cluster_smiles": "C[Si](C)(C)[NH:2][Si:1](O)(O)O", "etchant_smiles": "[OH:3]P(O)(O)=O", "numbered_atoms": "1 is the centre, 2 leaves it, and 3 or an atom like it attacks. Protons on N, O, S and halogens are free to move, so the names are of the starting forms.", "total_charge": 0, "method": {"search": "A learned potential (OrbMol-v2), with a correction for the solvent that we fitted to DFT, searched at random for the complexes, intermediates and saddles, with protons passing directly or by way of the other molecules. It kept only paths on which the named etchant breaks the named bond, though a water may bind the centre too, and which leave the cluster's other bonds whole. So an attack by another of the molecules, on another bond or on a capping group may be faster. Most of that search ran on a quicker network that we taught to copy the potential, which then refined the lowest. All structures are closed shells, so no path by way of radicals, or of the solid's own electrons and holes, was searched.", "structures_and_vibrations": "B3LYP-D4 in PySCF, in a C-PCM continuum of water with SMD's radii (but at least 2 Å for metals), then converged the lowest candidates, followed each saddle downhill to both its ends by relaxations in short steps, and gave the vibrations, by differences of its forces. Its basis is def2-SVP on H to F, and def2-TZVP on heavier atoms without the main groups' f functions, with diffuse functions on N, chalcogens and halogens. Every structure, vibration and energy here is from DFT or beyond. ", "energies": "Final energies are single points by PySCF, in the def2-TZVPD basis with density fitting, in SMD's continuum of water at 25 °C, with SMD18's radii for Br and I and at least 2 Å for each metal. Elements past Kr have def2's scalar-relativistic core potentials, and there is no other relativity, no spin–orbit coupling and no counterpoise correction. The second continuum is C-PCM, with 1.2 times the van der Waals radii (1.32 Å for H, and at least 2.4 Å for metals) and no surface tensions. The values in a vacuum are on the same structures. There most ions with two or more negative charges don't bind their last electrons, which only the basis holds in. CCSD(T) is a composite estimate of its basis limit in a vacuum, with ωB97M-V's solvation energy added: Hartree–Fock in quadruple zeta, MP2's correlation extrapolated from triple and quadruple zeta (both by PySCF), and Psi4's DLPNO-CCSD(T) less its local MP2 in triple zeta, with its normal cut-offs, but for a tight one on pairs and looser ones on triples. The bases are jun-cc-pV(n+d)Z for H, B to F and Al to Cl, cc-pwCVnZ for the d block, and aug-cc-pwCVnZ less its highest diffuse shell for the heavier p block, with core potentials from Cu on. The d block's outer cores and the heavier p block's d shells are correlated, and other cores are frozen. On 14 small reactions of ours, the local approximation was 0.014 eV (0.6% of their mean size) from canonical CCSD(T) on average, and at most 0.04 eV (3%), and bound every complex a little too weakly.", "charges_and_bond_orders": "Charges, Wiberg's bond orders (both in intrinsic atomic orbitals) and frontier levels are ωB97M-V's in SMD. Atoms are numbered by their lines in that point's own structure, and angles are in degrees.", "free_energies": "A free energy adds to each method's energy the zero-point and thermal terms of a rigid rotor and harmonic oscillator, with Grimme's free-rotor entropy for soft modes, at 1 mol/L. Each state is the lowest arrangement that was found for it, with no symmetry number or entropy of conformers, so values are for one bond. Changes of conformer and of hydrogen bonds, the moves of protons away from an intermediate's centre or within the reactants' and products' complexes, and a metal's uptake of water are all taken to be fast.", "barriers_and_rates": "The barrier is the largest rise in free energy along the path, from the separate reactants, their complex, or any intermediate that is reached before that rise's top. B3LYP-D4, with estimated thermal terms, judges which minima off the path are so reached. But where such a minimum seemed deep enough to raise the barrier, and its way in lay within about 30 kJ/mol of that top, ωB97M-V at 25 °C settles it for all methods. Every method's barrier is along the path that is lowest by ωB97M-V, which needn't be its own lowest. Rates are Eyring's, with no tunnelling or recrossing. The continuum is that of pure water at 25 °C at every temperature, which is a rough stand-in for a hot or concentrated bath, and its own entropy is counted in the energy. Bringing molecules together costs a gas's entropy here, so a barrier from the separate reactants probably grows too fast with temperature, by roughly 15 kJ/mol in 100 K, and these rates give no reliable activation energy."}, "known_errors": "These calculations missed their check against measurements, in every method. On 31 measured rates of molecules in water, ωB97M-V's barriers are 13 kJ/mol (17%) off on average, which is over a hundredfold in rate. It orders 49 of 53 clearly different pairs of molecules' rates rightly, but its differences are about as far off as the measured ones are large. Against 19 etch rates of Si, Ge and their compounds, each taken as one site's barrier, it's 27 kJ/mol (30%) off, and orders only 16 of 21 clear pairs rightly, so it doesn't predict selectivities. Its 22 activation energies are 30 kJ/mol (51%) too low on average. No molecule tested an oxidation, fluoride's attack on Si, or any bond of Si or Ge but Si–O, and nothing tested HfO₂, ZrO₂, a low-k film or any III–V compound but AlN. For Si–N bonds, ωB97M-V's barriers are 38 kJ/mol (40%) too low on average against six etch rates of silicon nitride, and they wrongly make it faster than silica in dilute HF. In our own tests, three new searches in place of the one, with an earlier and less thorough way of following them up, moved 102 barriers by 4 kJ/mol (6%) on average, 13 of them by over 10, and by at most 26. Converging and vibrating the structures again in a triple-zeta basis on every atom moved 21 smaller cases' barriers by 1.2 kJ/mol (1.4%) on average, and by at most 4. The forces leave out the grid's response. Adding it, on a finer grid, moved 34 structures' free energies by 0.3 kJ/mol on average (0.4% of a typical barrier), and by at most 3.", "separate_reactants": {"about": "The zero of every level is the cluster alone at 1 mol/L, and the etchant together with its waters at 1 mol/L, each in the continuum.", "cluster": {"centre": "Si6", "centre's_charge": 1.9, "centre's_neighbours": [{"atoms": "Si6–N5", "group": "NH(Si), which leaves", "length_ang": 1.694, "bond_order": 0.82, "charge": -1.2, "hydrogen_bonds_accepted": 0}, {"atoms": "Si6–O7", "group": "OH", "length_ang": 1.649, "bond_order": 0.74, "charge": -0.92, "hydrogen_bonds_accepted": 0, "angle_from_the_leaving_atom": 105}, {"atoms": "Si6–O8", "group": "OH", "length_ang": 1.648, "bond_order": 0.73, "charge": -0.92, "hydrogen_bonds_accepted": 0, "angle_from_the_leaving_atom": 115}, {"atoms": "Si6–O9", "group": "OH", "length_ang": 1.648, "bond_order": 0.73, "charge": -0.92, "hydrogen_bonds_accepted": 0, "angle_from_the_leaving_atom": 115}], "highest_filled_eV": -9.479, "lowest_empty_eV": 0.678}, "etchant_with_its_waters": {"molecules": "H₃PO₄ + 3 H₂O", "highest_filled_eV": -11.023, "imaginary_modes_counted_as_real_per_cm": ["14i"]}}, "mechanism": "associative: the centre takes a new group, and the bond breaks afterwards", "lowest_path_found": [{"point": "the reactants' complex", "molecules": "Si₂C₃H₁₄NO₃⁺ + H₂PO₄⁻ + 3 H₂O", "free_energy_at_25_C_kJ_per_mol": {"ωB97M-V": 6.4, "PBE0-D3(BJ)": -6.3, "r²SCAN-D4": -5.0, "LC-ωPBE-D3(BJ)": 0.9, "ωB97M-V in C-PCM": 5.6}, "energy_without_thermal_terms_by_ωB97M-V_kJ_per_mol": -68.6, "centre": "Si6", "centre's_charge": 1.92, "centre's_neighbours": [{"atoms": "Si6–N5", "group": "NH₂(Si), which leaves", "length_ang": 1.811, "bond_order": 0.57, "charge": -0.97, "hydrogen_bonds_accepted": 0}, {"atoms": "Si6–O7", "group": "OH", "length_ang": 1.609, "bond_order": 0.82, "charge": -0.93, "hydrogen_bonds_accepted": 0, "angle_from_the_leaving_atom": 107}, {"atoms": "Si6–O8", "group": "OH", "length_ang": 1.623, "bond_order": 0.79, "charge": -0.9, "hydrogen_bonds_accepted": 0, "angle_from_the_leaving_atom": 110}, {"atoms": "Si6–O9", "group": "OH", "length_ang": 1.622, "bond_order": 0.79, "charge": -0.91, "hydrogen_bonds_accepted": 1, "angle_from_the_leaving_atom": 106}]}, {"point": "saddle 1", "what": "Between the two ends of its descents, Si6–O14 forms.", "unstable_mode_per_cm": "130i", "that_mode_mostly_changes": ["Si6–O14"], "free_energy_at_25_C_kJ_per_mol": {"ωB97M-V": 13.2, "PBE0-D3(BJ)": 11.6, "r²SCAN-D4": 7.6, "LC-ωPBE-D3(BJ)": 13.7, "ωB97M-V in C-PCM": 12.2}, "energy_without_thermal_terms_by_ωB97M-V_kJ_per_mol": -65.1, "centre": "Si6", "centre's_charge": 1.87, "centre's_neighbours": [{"atoms": "Si6–N5", "group": "NH₂(Si), which leaves", "length_ang": 1.86, "bond_order": 0.53, "charge": -0.93, "hydrogen_bonds_accepted": 0}, {"atoms": "Si6–O7", "group": "OH", "length_ang": 1.625, "bond_order": 0.78, "charge": -0.92, "hydrogen_bonds_accepted": 0, "angle_from_the_leaving_atom": 96}, {"atoms": "Si6–O8", "group": "OH", "length_ang": 1.625, "bond_order": 0.78, "charge": -0.92, "hydrogen_bonds_accepted": 0, "angle_from_the_leaving_atom": 97}, {"atoms": "Si6–O9", "group": "OH", "length_ang": 1.643, "bond_order": 0.75, "charge": -0.91, "hydrogen_bonds_accepted": 0, "angle_from_the_leaving_atom": 95}, {"atoms": "Si6–O14", "group": "O(P)", "length_ang": 2.368, "bond_order": 0.2, "charge": -1.04, "hydrogen_bonds_accepted": 0, "angle_from_the_leaving_atom": 175}], "other_imaginary_modes_counted_as_real_per_cm": ["11i"]}, {"point": "intermediate 1", "what": "an adduct", "molecules": "Si₂C₃H₁₆PNO₇ + 3 H₂O", "free_energy_at_25_C_kJ_per_mol": {"ωB97M-V": -3.9, "PBE0-D3(BJ)": -2.4, "r²SCAN-D4": -7.2, "LC-ωPBE-D3(BJ)": -4.4, "ωB97M-V in C-PCM": -1.1}, "energy_without_thermal_terms_by_ωB97M-V_kJ_per_mol": -90.3, "centre": "Si6", "centre's_charge": 1.84, "centre's_neighbours": [{"atoms": "Si6–N5", "group": "NH₂(Si), which leaves", "length_ang": 1.947, "bond_order": 0.44, "charge": -0.92, "hydrogen_bonds_accepted": 0}, {"atoms": "Si6–O7", "group": "OH", "length_ang": 1.668, "bond_order": 0.71, "charge": -0.92, "hydrogen_bonds_accepted": 0, "angle_from_the_leaving_atom": 87}, {"atoms": "Si6–O8", "group": "OH", "length_ang": 1.656, "bond_order": 0.74, "charge": -0.92, "hydrogen_bonds_accepted": 0, "angle_from_the_leaving_atom": 88}, {"atoms": "Si6–O9", "group": "OH", "length_ang": 1.674, "bond_order": 0.68, "charge": -0.9, "hydrogen_bonds_accepted": 1, "angle_from_the_leaving_atom": 89}, {"atoms": "Si6–O10", "group": "O(P)", "length_ang": 1.819, "bond_order": 0.49, "charge": -0.98, "hydrogen_bonds_accepted": 0, "angle_from_the_leaving_atom": 177}]}, {"point": "saddle 2", "what": "Between the two ends of its descents, Si6–N5 breaks and H28 moves from O7 to N5.", "unstable_mode_per_cm": "119i", "that_mode_mostly_changes": ["N5–Si6"], "free_energy_at_25_C_kJ_per_mol": {"ωB97M-V": 17.9, "PBE0-D3(BJ)": 15.4, "r²SCAN-D4": 9.9, "LC-ωPBE-D3(BJ)": 19.9, "ωB97M-V in C-PCM": 18.0}, "energy_without_thermal_terms_by_ωB97M-V_kJ_per_mol": -62.0, "centre": "Si6", "centre's_charge": 1.9, "centre's_neighbours": [{"atoms": "Si6–N5", "group": "NH₂(Si), which leaves", "length_ang": 2.457, "bond_order": 0.22, "charge": -0.97, "hydrogen_bonds_accepted": 0}, {"atoms": "Si6–O7", "group": "OH", "length_ang": 1.648, "bond_order": 0.73, "charge": -0.86, "hydrogen_bonds_accepted": 1, "angle_from_the_leaving_atom": 84}, {"atoms": "Si6–O8", "group": "OH", "length_ang": 1.639, "bond_order": 0.76, "charge": -0.9, "hydrogen_bonds_accepted": 0, "angle_from_the_leaving_atom": 84}, {"atoms": "Si6–O9", "group": "OH", "length_ang": 1.65, "bond_order": 0.72, "charge": -0.86, "hydrogen_bonds_accepted": 1, "angle_from_the_leaving_atom": 84}, {"atoms": "Si6–O10", "group": "O(P)", "length_ang": 1.692, "bond_order": 0.6, "charge": -0.98, "hydrogen_bonds_accepted": 0, "angle_from_the_leaving_atom": 179}]}, {"point": "the products' complex", "molecules": "SiH₄PO₇⁻ + SiC₃H₁₂N⁺ + 3 H₂O", "free_energy_at_25_C_kJ_per_mol": {"ωB97M-V": -61.6, "PBE0-D3(BJ)": -70.6, "r²SCAN-D4": -73.7, "LC-ωPBE-D3(BJ)": -64.4, "ωB97M-V in C-PCM": -61.3}, "energy_without_thermal_terms_by_ωB97M-V_kJ_per_mol": -139.5, "centre": "Si6", "centre's_charge": 1.95, "centre's_neighbours": [{"atoms": "Si6–N5", "group": "NH₃(Si), which leaves", "length_ang": 3.865, "bond_order": 0, "charge": -0.77, "hydrogen_bonds_accepted": 0}, {"atoms": "Si6–O7", "group": "OH", "length_ang": 1.622, "bond_order": 0.79, "charge": -0.93, "hydrogen_bonds_accepted": 0}, {"atoms": "Si6–O8", "group": "OH", "length_ang": 1.628, "bond_order": 0.76, "charge": -0.93, "hydrogen_bonds_accepted": 1}, {"atoms": "Si6–O9", "group": "OH", "length_ang": 1.633, "bond_order": 0.75, "charge": -0.91, "hydrogen_bonds_accepted": 0}, {"atoms": "Si6–O14", "group": "O(P)", "length_ang": 1.653, "bond_order": 0.67, "charge": -1.0, "hydrogen_bonds_accepted": 0}]}], "barrier": {"at_25_C_kJ_per_mol": {"ωB97M-V": 21.8, "PBE0-D3(BJ)": 21.6, "r²SCAN-D4": 17.2, "LC-ωPBE-D3(BJ)": 24.3, "ωB97M-V in C-PCM": 19.1}, "range_over_the_methods_kJ_per_mol": 7.1, "that_range_as_percent_of_ωB97M-V's_barrier": 33, "by_ωB97M-V_it_runs": "from intermediate 1 to saddle 2", "its_parts_by_ωB97M-V_kJ_per_mol": {"energy_in_a_vacuum": 81.8, "the_continuum": -53.4, "zero_point_energy": -5.7, "thermal_enthalpy": -0.5, "minus_T_times_entropy": -0.4}, "the_same_rise_by_the_structures'_B3LYP-D4_kJ_per_mol": 16.6}, "rates": [{"celsius": 25, "barrier_by_ωB97M-V_kJ_per_mol": 21.8, "log10_of_the_rate_per_second_with_1_mol_per_L_of_etchant": {"ωB97M-V": 9.0, "PBE0-D3(BJ)": 9.0, "r²SCAN-D4": 9.8, "LC-ωPBE-D3(BJ)": 8.5, "ωB97M-V in C-PCM": 9.4}, "log10_of_the_dilute_rate_constant_from_the_separate_reactants_by_ωB97M-V_L_per_mol_s": 9.7}, {"celsius": 80, "barrier_by_ωB97M-V_kJ_per_mol": 30.4, "log10_of_the_rate_per_second_with_1_mol_per_L_of_etchant": {"ωB97M-V": 8.4, "PBE0-D3(BJ)": 8.7, "r²SCAN-D4": 9.6, "LC-ωPBE-D3(BJ)": 8.1, "ωB97M-V in C-PCM": 8.4}}, {"celsius": 160, "barrier_by_ωB97M-V_kJ_per_mol": 48.6, "log10_of_the_rate_per_second_with_1_mol_per_L_of_etchant": {"ωB97M-V": 7.1, "PBE0-D3(BJ)": 7.4, "r²SCAN-D4": 8.1, "LC-ωPBE-D3(BJ)": 6.8, "ωB97M-V in C-PCM": 7.1}}], "net_reaction": {"about": "That bond's reaction with the neutral reagent, between separate molecules in the continuum with no explicit water, each at 1 mol/L but for water, which is pure. Against eight measured equilibria, ωB97M-V's net reactions are 28 kJ/mol (109%) too favourable for the four in which HF replaces a borate's OH, and 6 (47%) off on average for the rest.", "smiles": "C[Si](C)(C)N[Si](O)(O)O + O=P(O)(O)O >> C[Si](C)(C)N + O=P(O)(O)O[Si](O)(O)O", "free_energy_at_25_C_kJ_per_mol": {"ωB97M-V": -27.8, "PBE0-D3(BJ)": -25.1, "r²SCAN-D4": -29.9, "LC-ωPBE-D3(BJ)": -24.2, "CCSD(T)": -29.9, "ωB97M-V in C-PCM": -35.7}, "energy_without_thermal_terms_by_ωB97M-V_kJ_per_mol": -28.5}, "other_saddles_or_held_points": {"about": "These are the structures' own B3LYP-D4 energies, with no thermal terms, above the reactants' complex. None is on the paths above.", "list": [{"between": ["intermediate 1", "an adduct"], "is_a_saddle": true, "energy_kJ_per_mol": 30.3, "changing_bonds_ang": ["O–H 1.27", "O–H 1.48", "O–H 1.15", "O–H 1.04"]}, {"between": ["the products' complex", "an adduct"], "is_a_saddle": true, "energy_kJ_per_mol": 55.4, "changing_bonds_ang": ["N–Si 2.44", "O–H 1.43", "O–H 1.06", "O–H 1.06", "O–H 1.43"]}]}, "starts_in_the_search": 10186, "series": ["Si(OH)₃ bound to N, in which what changes is the group that leaves", "Si(OH)₃–NHSi(CH₃)₃ with each etchant"], "structures_ang": {"the separate cluster": ["C 1.426 1.243 0.426", "Si 0.857 -0.470 -0.054", "C 1.363 -1.723 1.239", "C 1.576 -0.962 -1.709", "N -0.893 -0.446 -0.171", "Si -2.024 0.796 0.048", "O -3.482 0.090 -0.260", "O -2.001 1.513 1.532", "O -1.778 2.128 -0.890", "H 2.525 1.259 0.508", "H 1.133 1.993 -0.325", "H 1.011 1.551 1.399", "H 0.973 -2.724 0.988", "H 2.461 -1.797 1.310", "H 0.973 -1.445 2.232", "H 2.676 -1.025 -1.660", "H 1.308 -0.231 -2.490", "H 1.195 -1.949 -2.024", "H -1.311 -1.348 -0.408", "H -4.280 0.628 -0.155", "H -2.039 0.931 2.305", "H -1.669 1.986 -1.842"], "the reactants' complex": ["C -1.487 -2.215 -1.502", "Si -1.688 -0.371 -1.441", "C -3.290 0.157 -0.669", "C -1.321 0.457 -3.058", "N -0.372 0.167 -0.251", "Si 0.174 1.886 -0.075", "O 0.997 2.268 -1.403", "O -1.116 2.869 -0.032", "O 0.984 1.949 1.328", "O 2.817 0.153 1.660", "P 2.610 -1.218 1.070", "O 1.695 -2.101 2.031", "O 3.981 -2.045 1.064", "O 2.081 -1.263 -0.341", "O -0.459 1.378 3.658", "O 2.770 0.511 -2.234", "O -0.694 -0.982 2.358", "H -2.256 -2.658 -2.156", "H -0.497 -2.493 -1.898", "H -1.596 -2.655 -0.498", "H -3.402 -0.279 0.337", "H -4.133 -0.192 -1.288", "H -3.355 1.252 -0.584", "H -2.022 0.085 -3.823", "H -0.297 0.230 -3.394", "H -1.434 1.550 -2.994", "H -0.647 -0.197 0.690", "H 1.707 1.647 -1.753", "H -1.653 2.942 0.771", "H 1.731 1.276 1.480", "H 0.491 -0.398 -0.449", "H 0.788 -1.706 2.201", "H 4.481 -2.002 1.896", "H 0.095 1.723 2.923", "H 0.120 1.383 4.436", "H 3.688 0.801 -2.117", "H 2.626 -0.192 -1.546", "H -1.442 -1.528 2.642", "H -0.672 -0.190 2.957"], "saddle 1": ["C 2.312 0.568 0.120", "Si 2.165 -0.339 1.731", "C 1.676 0.742 3.158", "C 3.673 -1.360 2.102", "N 0.805 -1.601 1.570", "Si -0.739 -1.265 0.589", "O -0.073 -1.529 -0.870", "O -0.984 0.255 1.110", "O -1.613 -2.477 1.271", "O -2.921 1.479 -0.300", "P -3.419 0.258 -1.032", "O -5.004 0.231 -0.814", "O -3.287 0.418 -2.607", "O -2.775 -1.035 -0.597", "O -0.929 3.055 -1.284", "O -0.918 -0.488 -3.248", "O 0.648 1.652 -2.997", "H 3.149 1.281 0.196", "H 1.398 1.133 -0.115", "H 2.525 -0.121 -0.712", "H 1.495 0.139 4.063", "H 2.495 1.446 3.378", "H 0.770 1.324 2.935", "H 3.542 -1.943 3.028", "H 4.548 -0.702 2.233", "H 3.891 -2.058 1.278", "H 0.526 -1.870 2.523", "H -0.499 -1.222 -1.705", "H -1.696 0.796 0.683", "H -2.517 -2.535 0.922", "H -5.452 -0.524 -1.235", "H -0.435 3.326 -0.495", "H -2.404 0.071 -2.949", "H -1.661 2.484 -0.940", "H -0.290 0.290 -3.250", "H -0.765 -0.977 -4.072", "H 1.220 -2.461 1.186", "H 1.438 1.386 -2.503", "H 0.107 2.174 -2.349"], "intermediate 1": ["C -1.762 -3.942 -0.191", "Si -1.667 -2.112 0.152", "C -2.857 -1.610 1.490", "C -1.898 -1.134 -1.413", "N 0.015 -1.854 0.839", "Si 1.003 -0.196 0.582", "O 1.990 -0.686 1.834", "O 1.297 -0.683 -0.973", "O -0.381 0.650 1.001", "O 1.999 1.311 0.368", "P 1.838 2.808 0.047", "O 1.906 3.613 1.399", "O 0.337 3.023 -0.435", "O 2.844 3.306 -0.929", "O 2.529 1.164 -2.752", "O -0.079 2.032 -2.804", "O 0.357 2.434 3.184", "H -1.602 -4.528 0.729", "H -2.754 -4.205 -0.594", "H -1.003 -4.246 -0.930", "H -3.887 -1.851 1.179", "H -2.804 -0.532 1.698", "H -2.651 -2.157 2.425", "H -2.905 -1.348 -1.809", "H -1.823 -0.053 -1.230", "H -1.163 -1.416 -2.181", "H -0.041 -2.014 1.851", "H 2.704 -0.063 2.033", "H 1.799 -0.061 -1.540", "H -0.480 1.518 0.571", "H 0.852 2.006 3.900", "H 3.149 1.004 -3.478", "H 0.137 2.666 -1.368", "H 2.872 1.938 -2.253", "H 0.818 1.650 -2.963", "H -0.669 1.266 -2.724", "H 0.629 -2.605 0.504", "H 1.347 3.208 2.138", "H 0.006 1.697 2.642"], "saddle 2": ["C -2.516 -3.915 0.860", "Si -1.956 -2.203 0.373", "C -2.959 -0.900 1.253", "C -2.008 -1.986 -1.478", "N -0.249 -1.981 0.885", "Si 1.158 0.000 0.523", "O 0.891 -0.326 -1.071", "O 2.283 -0.882 1.324", "O -0.013 0.767 1.396", "O 2.156 1.346 0.289", "P 2.209 2.841 -0.152", "O 2.291 3.712 1.146", "O 0.813 3.198 -0.787", "O 3.369 3.110 -1.041", "O 3.021 2.394 -3.675", "O 0.461 1.746 -2.901", "O 0.548 2.986 2.916", "H -2.450 -4.058 1.951", "H -3.563 -4.081 0.557", "H -1.895 -4.687 0.375", "H -4.033 -1.096 1.103", "H -2.753 0.112 0.870", "H -2.769 -0.911 2.340", "H -1.808 -0.944 -1.775", "H -1.278 -2.642 -1.983", "H -3.009 -2.254 -1.855", "H -0.175 -2.112 1.900", "H 0.388 -1.116 -1.307", "H 2.071 -1.775 1.626", "H -0.773 0.263 1.714", "H 0.957 2.725 3.756", "H 3.237 2.646 -2.744", "H 0.607 2.691 -1.651", "H 3.597 1.640 -3.873", "H 1.347 1.901 -3.313", "H 0.567 0.908 -2.400", "H 0.332 -2.727 0.486", "H 1.624 3.470 1.881", "H 0.278 2.142 2.483"], "the products' complex": ["C 0.854 0.541 -2.676", "Si 0.809 2.039 -1.586", "C -0.826 2.914 -1.588", "C 2.266 3.162 -1.815", "N 0.986 1.389 0.139", "Si 0.747 -2.435 0.640", "O 0.106 -2.471 -0.849", "O 1.952 -1.345 0.743", "O 1.372 -3.899 1.004", "O -2.576 -1.319 2.758", "P -1.157 -0.760 2.327", "O -0.437 -0.290 3.553", "O -1.298 0.231 1.191", "O -0.421 -2.070 1.751", "O 2.259 -0.354 3.196", "O -2.126 -0.957 -1.042", "O -3.964 -2.129 0.657", "H 0.008 -0.129 -2.465", "H 0.792 0.852 -3.732", "H 1.791 -0.023 -2.538", "H -1.010 3.366 -2.577", "H -0.848 3.719 -0.835", "H -1.647 2.211 -1.373", "H 2.257 3.589 -2.832", "H 2.243 3.995 -1.094", "H 3.212 2.612 -1.685", "H 1.318 2.105 0.796", "H -0.695 -1.914 -1.035", "H -2.295 -0.380 -1.801", "H 0.816 -4.687 0.908", "H -3.136 -1.644 1.984", "H -1.865 -0.364 -0.285", "H 2.177 -1.015 1.662", "H 2.657 -0.958 3.840", "H 1.644 0.595 0.203", "H -3.404 -1.786 -0.079", "H 0.086 1.014 0.534", "H 1.296 -0.311 3.434", "H -3.944 -3.094 0.565"]}, "run_times": ["search by a learned potential (OrbMol-v2) plus a model of solvation (39 atoms): 978 s on 32 vCPUs (Intel Xeon).", "convergence of saddles, with the descents to their ends, by B3LYP-D4 in C-PCM water, in PySCF, 4 runs (39 atoms): 1,098 to 2,191 s each on 16 vCPUs (AMD EPYC, Intel Xeon).", "relaxation of the lowest candidates by B3LYP-D4 in C-PCM water, in PySCF, 3 runs (39 atoms): 880 to 1,012 s each on 16 vCPUs (AMD EPYC, Intel Xeon).", "vibrations by B3LYP-D4 in C-PCM water, in PySCF, 10 runs (39 atoms): 1,014 to 1,287 s each on 32 vCPUs (AMD EPYC).", "def2-TZVPD single points in PySCF, in four functionals in SMD water, and in ωB97M-V also in C-PCM and a vacuum, 7 runs (39 atoms): 708 to 1,205 s each on 16 vCPUs (AMD EPYC, Intel Xeon).", "search by a learned potential (OrbMol-v2) plus a model of solvation, 4 runs (14 to 22 atoms): 29 to 428 s each on 16 vCPUs (AMD EPYC, Intel Xeon).", "relaxation of the lowest candidates by B3LYP-D4 in C-PCM water, in PySCF, 2 runs (14 to 22 atoms): 173 to 282 s each on 8 vCPUs (AMD EPYC, Intel Xeon).", "vibrations by B3LYP-D4 in C-PCM water, in PySCF, 3 runs (14 to 22 atoms): 196 to 285 s each on 16 vCPUs (AMD EPYC).", "relaxation of the lowest candidates by B3LYP-D4 in C-PCM water, in PySCF, 3 runs (8 to 17 atoms): 26 to 276 s each on 4 vCPUs (AMD EPYC).", "search by a learned potential (OrbMol-v2) plus a model of solvation (8 atoms): 161 s on 4 vCPUs (AMD EPYC).", "vibrations by B3LYP-D4 in C-PCM water, in PySCF, 2 runs (8 to 16 atoms): 79 to 258 s each on 4 vCPUs (AMD EPYC).", "def2-TZVPD single points in PySCF, in four functionals in SMD water, and in ωB97M-V also in C-PCM and a vacuum, 5 runs (8 to 22 atoms): 139 to 578 s each on 4 vCPUs (AMD EPYC)."]}